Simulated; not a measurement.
{"formula": "Fe2CoAl", "space_group": "P4mm", "property": "plasma frequency and Fermi velocity", "method": {"name": "r²SCAN", "program": "The DFT code and BoltzTraP2 26.3.1", "known_error": "In our tests on 28 metals, its plasma frequencies missed the measured ones by 13% in the median and were mostly too high, most of all in the magnets Fe and FeSn, at 1.7 and 2.6 times the measured."}, "notes": ["BoltzTraP2 interpolated the bands from 510 irreducible k-points. The sums over the Fermi surface are at 300 K, without spin–orbit coupling. The plasma frequency is Drude's, unscreened. All electrons are taken to have one mean free path λ, which isn't calculated. Correlations that make electrons heavier are left out.", "These are the figures of the magnetic order that is given, and can change much with that order.", "The remaining notes are on the crystal's structure and ground state.", "r²SCAN puts the magnetic metals Cr, Fe and Co too low in energy beside many of their compounds, so one that has been made can seem unstable, most of all where that element is among its competing phases.", "r²SCAN can give a metal moments that are too large, or that the real one lacks, and can choose the wrong order."], "caution": "The crystal's structure or ground state is in some doubt; see the notes after the results.", "values": {"plasma_frequency_eV": 3.01, "rms_fermi_velocity_1e5_m_per_s": 2.43, "resistivity_times_mean_free_path_1e-16_ohm_m2": 19.1, "lowest_plasma_frequency_eV": 0.93, "highest_plasma_frequency_eV": 3.63, "resistivity_times_mean_free_path_along_best_axis_1e-16_ohm_m2": 13.7, "resistivity_times_mean_free_path_along_worst_axis_1e-16_ohm_m2": 90.0}, "structure": {"cell": {"a": 2.9, "c": 5.615}, "sites": [["Fe", "1a", 0, 0, 0], ["Fe", "1b", 0.5, 0.5, 0.2456], ["Co", "1a", 0, 0, 0.4828], ["Al", "1b", 0.5, 0.5, 0.7376]], "relaxed_in": "r²SCAN", "starting_structure": "a calculated one from the Alexandria database"}, "ground_state": {"method": "r²SCAN", "program": "dft", "energy_above_hull_meV_per_atom": 83, "magnetic_order": "antiferromagnetic"}, "notes_on_the_results": {"notes": ["The plasma frequency is 3.63 eV in the ab plane and 0.93 along c, with a root mean square of 3.01. On their own k-mesh, these sums have 0.70 states per eV and atom at the Fermi level.", "The resistivity times λ is 13.7 × 10⁻¹⁶ Ω m² in the ab plane and 90.0 along c, with a harmonic mean of 19.1.", "The remaining notes are on the crystal's structure and ground state.", "Another structure of this formula, one from OQMD in space group F-43m, lies 13 meV per atom below the crystal."]}, "run_times": {"this_property": ["r²SCAN single point with band energies, 5 runs (8 atoms, 864 k-points, spin-polarised): from 19 s (bands at 510 k-points) to 38 s (bands at 320 k-points) on 16 vCPUs, summing to 2.5 min.", "BoltzTraP2, band interpolation and Boltzmann transport, 3 runs (8 atoms, 10 bands): from 5 s (84 irreducible k-points) to 11 s (510 irreducible k-points) on 4 vCPUs (AMD EPYC), summing to 22 s.", "Together these used 41 vCPU-minutes."]}}